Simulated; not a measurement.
{"formula": "AsO2", "space_group": "P-1", "property": "electric field gradients and quadrupole couplings", "method": {"name": "r²SCAN+rVV10", "program": "dft", "known_error": "In our tests on 74 crystals, 83 quadrupole couplings of various elements lay typically 10% from the measured ones, and within 25% four times in five, though small ones can be far off."}, "notes": ["The gradients are for atoms at rest. Vzz is the tensor's principal value of largest size. A coupling is the size of eQVzz/h, for the isotope's tabulated quadrupole moment Q (Stone, IAEA, INDC(NDS)-0833, 2021). A site's number counts its element's sites in the structure's order.", "The remaining notes are on the crystal's structure and ground state.", "The gap in r²SCAN+rVV10 is typically 20 to 30% too narrow, by our tests."], "caution": "Some of these results are doubtful; see the notes after them.", "values": {"sites": {"As1": {"Vzz_1e21_V_per_m2": -27.7, "asymmetry": 0.19, "Vzz_axis": "at 50° to its shortest bond (to O)", "isotope": "75As", "quadrupole_coupling_size_MHz": 208, "highest_NQR_line_MHz": 105}, "As2": {"Vzz_1e21_V_per_m2": -3.82, "asymmetry": 0.87, "Vzz_axis": "at 74° to its shortest bond (to O)", "isotope": "75As", "quadrupole_coupling_size_MHz": 28.7, "highest_NQR_line_MHz": 16.1}, "O1": {"Vzz_1e21_V_per_m2": 13.6, "asymmetry": 0.6, "isotope": "17O", "quadrupole_coupling_size_MHz": 8.45, "highest_NQR_line_MHz": 2.39}, "O2": {"Vzz_1e21_V_per_m2": 15.2, "asymmetry": 0.37, "isotope": "17O", "quadrupole_coupling_size_MHz": 9.38, "highest_NQR_line_MHz": 2.74}, "O3": {"Vzz_1e21_V_per_m2": 13.4, "asymmetry": 0.77, "isotope": "17O", "quadrupole_coupling_size_MHz": 8.32, "highest_NQR_line_MHz": 2.28}, "O4": {"Vzz_1e21_V_per_m2": 11.6, "asymmetry": 0.78, "isotope": "17O", "quadrupole_coupling_size_MHz": 7.19, "highest_NQR_line_MHz": 1.97}}}, "structure": {"cell": {"a": 4.576, "b": 5.584, "c": 6.851, "alpha": 107.8, "beta": 105.63, "gamma": 94.79}, "sites": [["As", "2i", 0.0489, 0.1506, 0.2959], ["As", "2i", 0.4511, 0.507, 0.7943], ["O", "2i", 0.1939, 0.4294, 0.2391], ["O", "2i", 0.2454, 0.2274, 0.5808], ["O", "2i", 0.2846, 0.7229, 0.6703], ["O", "2i", 0.4291, 0.702, 0.0469]], "relaxed_in": "r²SCAN+rVV10", "starting_structure": "a calculated one from the Alexandria database"}, "ground_state": {"method": "r²SCAN+rVV10", "program": "dft", "energy_above_hull_meV_per_atom": 21, "magnetic_order": "none"}, "notes_on_the_results": {"notes": ["By Löwdin's projections, As1's p orbital along the axis of Vzz holds 0.94 electrons, and the two across it 0.54 each on average; As2's p orbital along the axis of Vzz holds 0.66 electrons, and the two across it 0.65 each on average. These counts move charge from anions to cations, so they compare only between sites with like neighbours, and to about 0.03 electron. In our tests such counts followed large changes of a gradient, but not always those of about 10%.", "Where the asymmetry is near 1, Vzz's sign and axis say little.", "The remaining notes are on the crystal's structure and ground state.", "The crystal lies 21 meV per atom above another structure of this formula, a measured one (COD 9007637) in space group Pnma."]}, "run_times": {"this_property": ["r²SCAN+rVV10 single point with electric field gradients (12 atoms, 240 k-points): 10 s on 16 vCPUs (AMD EPYC).", "r²SCAN+rVV10 single point (12 atoms, 240 k-points): 14 s on 16 vCPUs (Intel Xeon).", "Together these used 6.4 vCPU-minutes."]}}